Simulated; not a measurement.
{"title": "On ScF₃(100) at its fivefold site, one Sc atom takes 2 THF", "sort": "ligand addition", "process": "A model of a step in thermal atomic layer etching. Materials and reagents are varied systematically, so this pair needn't be a known or workable etch.", "surface": "ScF₃(100) at its fivefold site. The reacting atom is one of the top Sc atoms, chosen for its low coordination. It starts with 5 F as neighbours, of which no F is terminal.", "notation": "Each energy is that of its equation's right side less the left, so it's negative where energy is released. What isn't in square brackets is a gas. THF is tetrahydrofuran.", "series": [{"series": "On fluorides and fluorinated surfaces, a metal atom takes 2 THF", "what_changes": "the surface", "here": "ScF₃(100) at its fivefold site"}, {"series": "On ScF₃(100) at its fivefold site, one Sc atom takes 2 of a neutral base", "what_changes": "the ligand", "here": "THF"}, {"series": "On ScF₃(100) at its fivefold site, one Sc atom takes one THF after another", "what_changes": "their number", "here": 2}], "method": {"slab": "The slab was cut from the crystal, at r²SCAN+rVV10's lattice, as a stoichiometric and nonpolar one whose ending the learned potential PET-MAD chose. Both its sides were relaxed in r²SCAN+rVV10 before its lowest atoms were held. For this record DFT relaxed all but the 35 held atoms of the slab's 120 (Sc₃₀F₉₀), in a periodic cell of 12.72 by 12.72 Å at 90° (1.62 nm²) that is 32.5 Å high.", "dft": "Plane-wave PAW DFT in our DFT code, with a cutoff of 570 eV (around which the plane waves fade out), the Γ point alone, Gaussian smearing of 0.02 eV and a dipole correction. Each gas is one molecule in a box, at the same cutoff. Structures were converged on r²SCAN+rVV10's own forces, to 0.03 eV/Å unless a doubt says otherwise, by our optimiser, in which a learned potential only chooses the next point. Each energy is then a single point with a search for lower electronic states, magnetic ones included. The values in HSE06-D3(BJ), rev-vdW-DF2, RPBE and ωB97M-V are such single points on r²SCAN+rVV10's structures, and not those methods' own minima or saddles. RPBE has no dispersion term, so can put a state that dispersion binds, as it does a large adsorbed molecule, far too high.", "search": "Each changed surface was searched with the potential PET-MAD-S 1.6, learned from r²SCAN without spin, with D3(BJ) added, in 144 to 768 relaxations from random starts, short hot dynamics, ligands placed anew and hops of anions. Only forms in which every ligand is whole and bonded to the reacting atom, and no other metal atom has moved by over 1.6 Å, were counted. Those counts include a deeper search, from new starts and with more moves of anions, for the surface with 2 THF on its Sc atom and the surface without its Sc atom and 3 F. The vacancy was also searched without the limit on moves. More starts were then made from these states' forms and their relatives' (with other ligands, or more or fewer, on this slab or a like one), and most were first relaxed and ranked with a second learned potential. Such a start led DFT to the given form of [the surface without its Sc atom and 3 F] and [the surface without its Sc atom and 3 F, with its other metal atoms free to change sites]. This record's counts and times leave out that ranking, and the starts that weren't kept. Molecules' shapes and spins were searched with the learned potential OrbMol-v2. DFT relaxed the lowest one or few of each, and its own lowest is given. A lower form may exist.", "crystal": "The bulk crystal is ScF₃ in the space group Pm-3m, relaxed in r²SCAN+rVV10, with a 5×5×5 mesh of k-points."}, "known_errors": ["This sort of step hasn't been checked against measurements on surfaces.", "A search with twice the effort and another seed led DFT to a form of one of the changed surfaces over 0.1 eV lower in 11 of 46 repeated cases (by up to 1.33 eV). Those repeats were made without any deeper search. On halides, slabs with 1.5 to 2.1 times the atoms changed 12 cases' energies by 0.076 eV on average (2.1% of their mean size), and by at most 0.22. VASP, on the same structures and where it found the same total moments, changed 26 cases' energies by 0.035 eV on average (1.3% of their mean size), and by at most 0.18. A finer k-mesh changed 24 cases' energies by 0.007 eV on average (0.2% of their mean size), and by at most 0.08.", "With two or more ligands on the atom, one search alone can miss a far lower form. ", "Molecules and crystals passed our check of the changes between like cases, against measured or tabulated enthalpies, which include the vibrations that these energies lack. r²SCAN+rVV10's mean errors, with their shares of the enthalpies' mean size, were 0.17 eV (5%) for 19 sublimations of halides, 0.10 eV (9%) for 13 gaseous dimers and adducts, 0.31 eV (33%) for 9 gas reactions that each exchange two to four F for Cl (half of it from InF₃ alone) and 0.33 eV (35%) for 4 reactions that form gaseous acetylacetonates. In the first two groups its values mostly lie above the enthalpies. On r²SCAN+rVV10's structures the four shares were 4, 8, 50 and 52% in HSE06-D3(BJ); 11, 10, 39 and 46% in rev-vdW-DF2; 43, 42, 41 and 53% in RPBE; 4, 5, 35 and 24% in ωB97M-V.", "Energies are electronic ones, extrapolated to no smearing, with no zero-point, thermal or entropy terms and no spin–orbit coupling. They hold for this slab and coverage, and the slab's size wasn't varied for this case.", "These are differences between minima. No barrier was calculated, nor any decomposition of the ligands, and each gas is the one written molecule, though some would condense or form larger ones."], "doubts": ["Some of these results are doubtful; see the notes after them."], "values": [{"quantity": "energy to take up the last ligand", "definition": "[the surface with 1 THF on its Sc atom] + THF → [the surface with 2 THF on its Sc atom]", "eV": {"r²SCAN+rVV10": -0.13, "HSE06-D3(BJ)": 0.23, "rev-vdW-DF2": 0.17, "RPBE": 1.68, "ωB97M-V": -0.09}, "agreement": "The 4 methods with dispersion disagree on the sign, and span 0.36 eV, at least twice the size of r²SCAN+rVV10's value. RPBE, without dispersion, has the opposite sign to r²SCAN+rVV10."}, {"quantity": "energy for the atom to leave with its ligands", "definition": "[the surface with 2 THF on its Sc atom] → [the surface without its Sc atom and 3 F] + ScF₃(THF)₂", "eV": {"r²SCAN+rVV10": 4.46, "HSE06-D3(BJ)": 4.72, "rev-vdW-DF2": 3.95, "RPBE": 2.23, "ωB97M-V": 4.52}, "agreement": "The 4 methods with dispersion agree on the sign, and span 0.77 eV, or 17% of r²SCAN+rVV10's value. RPBE, without dispersion, has the same sign as r²SCAN+rVV10."}, {"quantity": "energy for the atom to leave as its plain halide", "definition": "[the starting surface] → [the surface without its Sc atom and 3 F] + ScF₃", "eV": {"r²SCAN+rVV10": 5.04, "HSE06-D3(BJ)": 5.53, "rev-vdW-DF2": 4.78, "RPBE": 4.57, "ωB97M-V": 5.09}, "agreement": "The 4 methods with dispersion agree on the sign, and span 0.75 eV, or 15% of r²SCAN+rVV10's value. RPBE, without dispersion, has the same sign as r²SCAN+rVV10."}, {"quantity": "energy of the whole removal from this site", "definition": "[the starting surface] + 2 THF → [the surface without its Sc atom and 3 F] + ScF₃(THF)₂", "eV": {"r²SCAN+rVV10": 2.49, "HSE06-D3(BJ)": 3.18, "rev-vdW-DF2": 2.5, "RPBE": 3.09, "ωB97M-V": 2.57}, "agreement": "The 4 methods with dispersion agree on the sign, and span 0.69 eV, or 28% of r²SCAN+rVV10's value. RPBE, without dispersion, has the same sign as r²SCAN+rVV10."}, {"quantity": "energy of the vacancy's healing", "definition": "[the surface without its Sc atom and 3 F] → [the surface without its Sc atom and 3 F, with its other metal atoms free to change sites]", "eV": {"r²SCAN+rVV10": -0.47, "HSE06-D3(BJ)": -0.46, "rev-vdW-DF2": -0.44, "ωB97M-V": -0.5}}, {"quantity": "energy of the whole removal from the bulk crystal", "definition": "[one Sc atom's share of the bulk crystal] + 2 THF → ScF₃(THF)₂", "eV": {"r²SCAN+rVV10": 1.21, "HSE06-D3(BJ)": 1.35, "rev-vdW-DF2": 0.99, "RPBE": 1.0, "ωB97M-V": 1.26}, "agreement": "The 4 methods with dispersion agree on the sign, and span 0.36 eV, or 30% of r²SCAN+rVV10's value. RPBE, without dispersion, has the same sign as r²SCAN+rVV10."}], "notes": ["In the search for the surface with 2 THF on its Sc atom, the learned potential met a form 1.84 eV below its own lowest, in which a ligand was no longer bonded to the reacting atom, and which DFT didn't calculate. That form was passed over, so the state may be metastable.", "With 2 THF, 1 of the surface's own F has gone to a new site, and that state's energy includes this, on which the methods can differ much.", "The energies of leaving and removal are to the vacancy at the atom's own site. Adding the energy of healing gives them once its neighbours have moved. The healed form includes a wider rearrangement of the slab."], "states": {"about": "All of these are r²SCAN+rVV10's, unless a key names another method. An atom's number is its place in the cell, and a bonded neighbour is any atom within about 1.3 times the sum of the covalent radii. A slab's gap and edges are those of the whole thin slab at its k-points, surface states and underside included, so they aren't the material's own. Where a molecule has no bound empty level, its LUMO is a state of its box. The dipole is the whole cell's, and is positive where its positive end is on top. Numbers differ from state to state. Positions are those of the reacting atom, its ligands and their bonded neighbours, or of the atoms around a vacancy, with the vacuum along +z.", "each": [{"state": "the starting surface", "formula": "Sc₃₀F₉₀", "bonded_neighbours_Å": {"Sc23": "F70 1.92, F97 1.98, F98 1.99, F99 1.99, F92 1.99"}, "bonds_that_tie_it_to_the_surface_Å": {"Sc23": [1.92, 1.98, 1.99, 1.99, 1.99]}, "bader_charges_e": {"Sc23": 2.27}, "gap_eV": {"r²SCAN+rVV10": 5.96, "HSE06-D3(BJ)": 7.66}, "band_edges_from_the_vacuum_eV": {"r²SCAN+rVV10": {"highest_filled": -10.08, "lowest_empty": -4.12}, "HSE06-D3(BJ)": {"highest_filled": -11.18, "lowest_empty": -3.52}}, "dipole_e_Å": 0.01, "positions_Å": "Sc23 8.91 1.27 15.91; F70 8.82 1.41 13.99; F92 10.78 0.63 16.08; F97 9.55 3.12 16.28; F98 7.06 1.87 16.30; F99 8.31 -0.61 16.11"}, {"state": "the surface with 1 THF on its Sc atom", "formula": "Sc₃₀C₄H₈OF₉₀", "other_starts_relaxed_by_dft_lie_higher_by_eV": [0.0, 0.03], "bonded_neighbours_Å": {"Sc23": "F70 2.00, F98 2.01, F97 2.02, F99 2.02, F92 2.02, O121 2.12"}, "bonds_that_tie_it_to_the_surface_Å": {"Sc23": [2.0, 2.01, 2.02, 2.02, 2.02]}, "ligands'_bonds_to_metal_atoms_Å": ["THF: O121–Sc23 2.12"], "rise_from_its_starting_place_Å": 0.11, "bader_charges_e": {"Sc23": 2.27, "O121": -1.12, "sum over the ligands": 0.11}, "gap_eV": {"r²SCAN+rVV10": 4.2, "HSE06-D3(BJ)": 5.69}, "dipole_e_Å": 0.79}, {"state": "the surface with 2 THF on its Sc atom", "formula": "Sc₃₀C₈H₁₆O₂F₉₀", "other_starts_relaxed_by_dft_lie_higher_by_eV": [0.21, 0.24, 0.24, 0.31], "bonded_neighbours_Å": {"Sc23": "F92 1.96, F99 1.98, F97 1.99, F70 1.99, O134 2.19, O121 2.42"}, "bonds_that_tie_it_to_the_surface_Å": {"Sc23": [1.96, 1.98, 1.99, 1.99]}, "ligands'_bonds_to_metal_atoms_Å": ["THF: O121–Sc23 2.42", "THF: O134–Sc23 2.19"], "rise_from_its_starting_place_Å": 0.17, "bader_charges_e": {"Sc23": 2.25, "O121": -1.12, "O134": -1.12, "sum over the ligands": 0.15}, "gap_eV": {"r²SCAN+rVV10": 4.72, "HSE06-D3(BJ)": 6.2}, "band_edges_from_the_vacuum_eV": {"r²SCAN+rVV10": {"highest_filled": -7.45, "lowest_empty": -2.73}, "HSE06-D3(BJ)": {"highest_filled": -8.33, "lowest_empty": -2.13}}, "dipole_e_Å": 1.32, "positions_Å": "Sc23 9.07 1.24 16.07; F70 8.70 1.40 14.13; F92 10.92 0.68 15.76; F97 9.50 3.18 16.22; F99 8.35 -0.60 16.13; O121 7.01 1.89 17.18; C122 6.47 0.80 18.02; C123 5.41 1.48 18.88; C124 5.87 2.96 18.95; C125 7.17 2.97 18.17; H126 7.29 0.42 18.63; H127 6.10 0.02 17.37; H128 4.42 1.38 18.43; H129 5.35 1.01 19.85; H130 6.04 3.29 19.98; H131 5.13 3.64 18.53; H132 7.41 3.88 17.62; H133 8.01 2.70 18.81; O134 9.66 1.02 18.17; C135 9.87 -0.31 18.78; C136 10.53 -0.04 20.13; C137 10.38 1.47 20.34; C138 10.45 2.00 18.92; H139 8.90 -0.78 18.85; H140 10.51 -0.89 18.11; H141 11.59 -0.30 20.08; H142 10.06 -0.62 20.92; H143 11.16 1.89 20.97; H144 9.41 1.71 20.78; H145 10.01 2.98 18.77; H146 11.47 1.98 18.54"}, {"state": "THF", "formula": "C₄H₈O", "bader_charges_e": {"O1": -1.09}}, {"state": "the surface without its Sc atom and 3 F", "formula": "Sc₂₉F₈₇", "other_starts_relaxed_by_dft_lie_higher_by_eV": [0.4, 0.5, 0.62, 0.79], "bonded_neighbours_Å": {"Sc13": "F39 1.91, F69 2.00, F68 2.00, F70 2.00, F61 2.01", "Sc25": "F100 1.99, F109 2.03, F77 2.04, F90 2.04, F99 2.08, F101 2.21", "Sc23": "F97 2.00, F108 2.01, F95 2.02, F71 2.03, F92 2.11, F96 2.16", "Sc24": "F74 1.98, F98 2.00, F94 2.00, F108 2.13, F97 2.13, F99 2.14", "Sc28": "F86 2.00, F105 2.01, F106 2.03, F89 2.04, F109 2.11, F100 2.14", "F95": "Sc23 2.02, Sc22 2.11", "F90": "Sc25 2.04, Sc29 2.09"}, "gap_eV": {"r²SCAN+rVV10": 5.6, "HSE06-D3(BJ)": 7.32}, "dipole_e_Å": 0.18, "positions_Å": "Sc13 8.92 1.25 11.89; Sc23 7.74 -3.77 15.88; Sc24 6.18 -6.68 15.83; Sc25 3.96 2.60 15.89; Sc28 1.01 4.07 15.81; F90 2.55 1.25 15.30; F95 9.05 -5.18 15.27"}, {"state": "ScF₃(THF)₂", "formula": "ScC₈H₁₆O₂F₃", "bonded_neighbours_Å": {"Sc1": "F3 1.88, F4 1.89, F2 1.89, O5 2.21, O18 2.21"}, "bader_charges_e": {"Sc1": 2.15, "F2": -0.76, "F3": -0.76, "F4": -0.76, "O5": -1.12, "O18": -1.12}, "homo_lumo_gap_eV": {"r²SCAN+rVV10": 6.84, "HSE06-D3(BJ)": 7.57}, "positions_Å": "Sc1 8.49 10.11 9.36; F2 9.22 10.43 7.64; F3 6.66 9.69 9.36; F4 9.71 10.27 10.80; O5 9.01 7.98 9.19; C6 8.47 7.28 8.04; C7 9.57 7.31 6.98; C8 10.86 7.61 7.78; C9 10.41 7.58 9.24; H10 8.22 6.27 8.36; H11 7.55 7.80 7.76; H12 9.39 8.10 6.25; H13 9.62 6.36 6.45; H14 11.23 8.60 7.53; H15 11.65 6.88 7.60; H16 10.45 6.58 9.66; H17 10.91 8.29 9.90; O18 8.00 12.26 9.56; C19 7.04 12.81 8.63; C20 7.88 13.37 7.49; C21 9.26 13.64 8.12; C22 9.10 13.20 9.57; H23 6.49 13.60 9.16; H24 6.36 12.01 8.37; H25 7.97 12.63 6.69; H26 7.42 14.27 7.07; H27 10.02 13.03 7.62; H28 9.56 14.68 8.06; H29 8.82 14.03 10.23; H30 9.96 12.68 10.00"}, {"state": "ScF₃", "formula": "ScF₃", "bonded_neighbours_Å": {"Sc1": "F3 1.84, F4 1.84, F2 1.84"}, "bader_charges_e": {"Sc1": 2.16, "F4": -0.72}}, {"state": "the surface without its Sc atom and 3 F, with its other metal atoms free to change sites", "formula": "Sc₂₉F₈₇", "other_starts_relaxed_by_dft_lie_higher_by_eV": [0.77, 0.79, 0.99, 1.0, 1.0, 1.1, 1.26], "bonded_neighbours_Å": {"Sc29": "F69 1.92, F96 1.96, F97 2.02, F91 2.02, F95 2.12", "F95": "Sc22 2.11, Sc29 2.12", "F69": "Sc29 1.92, Sc13 2.10", "F97": "Sc29 2.02, Sc23 2.17", "F96": "Sc29 1.96, Sc25 2.12", "F91": "Sc29 2.02, Sc26 2.12", "Sc26": "F81 1.95, F103 2.03, F104 2.04, F98 2.08, F109 2.09, F91 2.12", "Sc21": "F63 1.96, F105 2.04, F93 2.07, F107 2.10, F108 2.10, F92 2.10"}, "gap_eV": {"r²SCAN+rVV10": 5.53, "HSE06-D3(BJ)": 7.13}, "dipole_e_Å": 1.14}]}, "notes_on_the_results": {"doubts": ["In the surface without its Sc atom and 3 F, 3 atoms that lay over 6 Å from the site have moved by over 0.9 Å, so its energy includes a wider rearrangement, and may depend on the cell.", "Against the bulk crystal the vacancy costs 1.28 eV in r²SCAN+rVV10 but 1.83 in HSE06-D3(BJ), so its form may be peculiar to the former."]}, "run_times": ["r²SCAN+rVV10 relaxation in our DFT code, with the learned potential PET-MAD choosing the steps, 23 runs (116 to 146 atoms): 44 to 422 s each on 16 vCPUs (AMD EPYC, AMD EPYC 9755, Intel Xeon).", "r²SCAN+rVV10 single point in our DFT code, with a search for lower electronic states, 23 runs (116 to 146 atoms): 87 to 490 s each on 16 vCPUs (AMD EPYC, AMD EPYC 9755, Intel Xeon).", "search for low forms with the learned potential PET-MAD and D3(BJ), 5 runs (116 to 146 atoms): 1,313 to 9,885 s each on 16 vCPUs (AMD EPYC, Intel Xeon).", "search for low forms with the learned potential PET-MAD and D3(BJ), 3 runs (116 to 120 atoms): 1,536 to 3,007 s each on 32 vCPUs (AMD EPYC).", "rev-vdW-DF2 single point in our DFT code, with a search for lower electronic states, 5 runs (116 to 146 atoms): 55 to 125 s each on 16 vCPUs (AMD EPYC, AMD EPYC 9755).", "RPBE single point in our DFT code, with a search for lower electronic states, 5 runs (116 to 146 atoms): 38 to 217 s each on 16 vCPUs (AMD EPYC, AMD EPYC 9755, Intel Xeon).", "HSE06-D3(BJ) single point in our DFT code, with a search for lower electronic states, 4 runs (116 to 146 atoms): 18 to 24 s each on one H100.", "ωB97M-V single point in our DFT code, with a search for lower electronic states (120 atoms): 54 s on one H200.", "HSE06-D3(BJ) single point in our DFT code, with a search for lower electronic states (133 atoms): 457 s on 16 vCPUs (AMD EPYC).", "a run of our DFT code that needed more memory (133 atoms): 996 s on 16 vCPUs (AMD EPYC).", "ωB97M-V single point in our DFT code, with a search for lower electronic states (133 atoms): 1,186 s on 32 vCPUs (AMD EPYC).", "ωB97M-V single point in our DFT code, with a search for lower electronic states, 3 runs (116 to 146 atoms): 52 to 66 s each on one H100.", "search for a molecule's low forms with the learned potential OrbMol-v2, 3 runs (4 to 30 atoms): 13 to 178 s each on 8 vCPUs (AMD EPYC).", "r²SCAN+rVV10 relaxation of a molecule in our DFT code, with the learned potential OrbMol-v2 choosing the steps, 3 runs (4 to 30 atoms): 16 to 56 s each on 16 vCPUs (AMD EPYC).", "r²SCAN+rVV10 single point of a molecule in our DFT code, with a search for lower electronic states, 2 runs (4 to 13 atoms): 37 to 41 s each on 8 vCPUs (AMD EPYC).", "rev-vdW-DF2 single point of a molecule in our DFT code, with a search for lower electronic states, 2 runs (4 to 13 atoms): 20 to 26 s each on 8 vCPUs (AMD EPYC).", "RPBE single point of a molecule in our DFT code, with a search for lower electronic states, 2 runs (4 to 13 atoms): 9 to 13 s each on 8 vCPUs (AMD EPYC).", "HSE06-D3(BJ) single point of a molecule in our DFT code, with a search for lower electronic states, 2 runs (4 to 13 atoms): 24 to 38 s each on 8 vCPUs (AMD EPYC).", "a run of our DFT code that needed more memory (13 atoms): 41 s on 8 vCPUs (AMD EPYC).", "ωB97M-V single point of a molecule in our DFT code, with a search for lower electronic states (13 atoms): 18 s on one H200.", "r²SCAN+rVV10 single point of a molecule in our DFT code, with a search for lower electronic states (30 atoms): 112 s on 16 vCPUs (AMD EPYC 9755).", "rev-vdW-DF2 single point of a molecule in our DFT code, with a search for lower electronic states (30 atoms): 54 s on 16 vCPUs (AMD EPYC 9755).", "RPBE single point of a molecule in our DFT code, with a search for lower electronic states (30 atoms): 40 s on 16 vCPUs (AMD EPYC 9755).", "HSE06-D3(BJ) single point of a molecule in our DFT code, with a search for lower electronic states (30 atoms): 12 s on one H100.", "ωB97M-V single point of a molecule in our DFT code, with a search for lower electronic states (30 atoms): 21 s on one H100.", "ωB97M-V single point of a molecule in our DFT code, with a search for lower electronic states (4 atoms): 60 s on 8 vCPUs (AMD EPYC).", "r²SCAN+rVV10 single point of the bulk crystal in our DFT code, with a search for lower electronic states (4 atoms): 5 s on 16 vCPUs (AMD EPYC).", "rev-vdW-DF2 single point of the bulk crystal in our DFT code, with a search for lower electronic states (4 atoms): 4 s on 16 vCPUs (AMD EPYC).", "RPBE single point of the bulk crystal in our DFT code, with a search for lower electronic states (4 atoms): 5 s on 16 vCPUs (AMD EPYC).", "HSE06-D3(BJ) single point of the bulk crystal in our DFT code, with a search for lower electronic states (4 atoms): 13 s on one H200.", "ωB97M-V single point of the bulk crystal in our DFT code, with a search for lower electronic states (4 atoms): 16 s on one H200."]}